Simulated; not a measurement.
{"formula": "CsMnInBr4", "space_group": "P2_1/m", "property": "refractive index and optical absorption", "method": {"name": "r²SCAN+U+rVV10 by independent particles, moved to HSE06's gap, without excitons, local fields, phonons or spin–orbit coupling", "program": "dft", "known_error": "We have no test on magnets, and in our tests on 54 other crystals with direct gaps over 1.2 eV, it missed the refractive index measured below the gap by 3% on average."}, "notes": ["In a magnet one shift for all transitions is crude, and those within an ion's own shell, which colour many such crystals, are missing.", "Spin–orbit coupling, which is left out, may change the gap and this spectrum.", "The onsets share the error of HSE06's gap. We have no test on such magnets, and in our tests on 44 magnetic insulators of 3d metals HSE06 missed the measured gap by 0.7 eV on average.", "Coordinates of k are in the reciprocal axes of the conventional cell.", "The remaining notes are on the crystal's structure and ground state.", "In our tests on five chlorides and bromides, the gap in r²SCAN with a U was up to 1.5 eV too narrow.", "r²SCAN+U+rVV10 can choose the wrong magnetic order, or give one to a crystal that really has none."], "caution": "The crystal's structure or ground state is in some doubt; see the notes after the results.", "values": {"refractive_index_at_long_wavelengths": 1.95, "electronic_permittivity": 3.8, "refractive_index_at_589_nm": 2.03, "refractive_index_at_589_nm_by_polarisation": {"along b": 1.98, "at 47° from c": 2.02, "at 22° from a": 2.08}, "birefringence_at_long_wavelengths": 0.074, "birefringence_at_589_nm": 0.097, "abbe_number": 16, "onset_of_direct_absorption_at_1_per_μm_eV": 3.48, "onset_above_band_gap_eV": 0.02, "onset_of_direct_absorption_at_10_per_μm_eV": 3.92, "direct_absorption_at_589_nm_per_μm": 0, "efficiency_of_an_ideal_solar_cell_0.5_μm_thick_by_direct_absorption_percent": 1.3}, "structure": {"cell": {"a": 6.508, "b": 7.603, "c": 10.812, "beta": 115}, "sites": [["Cs", "2e", 0.1828, 0.25, 0.4146], ["Mn", "2e", 0.6861, 0.25, 0.7984], ["In", "2e", 0.3514, 0.25, 1.0055], ["Br", "2e", 0.8685, 0.25, 0.6386], ["Br", "2e", 0.9092, 0.25, 0.0535], ["Br", "4f", 0.5643, 0.0166, 0.2638]], "relaxed_in": "r²SCAN+U+rVV10 (U = 1.7 eV on Mn)", "starting_structure": "a calculated one from the Alexandria database"}, "ground_state": {"method": "r²SCAN+U+rVV10", "program": "dft", "energy_above_hull_meV_per_atom": 57, "magnetic_order": "antiferromagnetic"}, "notes_on_the_results": {"notes": ["Every transition is moved up by 0.45 eV, which makes the least direct gap 3.47 eV, as in HSE06. That is also its band gap, to within 0.02 eV.", "The transition across r²SCAN+U+rVV10's least direct gap, at a point near k = (0.5, 0.25, 0), is allowed: its Kane energy 2|p|²/m is 1.01 eV, as a mean over polarisations.", "Some polarisation reaches 1 per μm at 3.47 eV, and at 4.07 eV all of them do, a spread of 0.60 eV. The first polarisation lies at 4° from a and the last nearly perpendicular to the ab plane, 82° apart.", "Up to 10 eV, the mean ε₂, smoothed by 0.1 eV, has peaks of 5.0 at 5.7 eV and 3.8 at 8.1 eV.", "The remaining notes are on the crystal's structure and ground state.", "The crystal's relaxation moved far from the starting structure."]}, "run_times": {"this_property": ["HSE06 single point with band energies (14 atoms, 12 k-points, bands at 6 k-points, spin-polarised): 91 s on 16 vCPUs (Intel Xeon).", "PBEsol+U single point (14 atoms, 6 k-points, spin-polarised): 17 s on 4 vCPUs (Intel Xeon).", "HSE06 single point (14 atoms, 12 k-points, spin-polarised): 65 s on 16 vCPUs (Intel Xeon).", "r²SCAN+U+rVV10 single point with independent-particle optics (14 atoms, 90 k-points, 45-point k-mesh for the optics, 158 bands, k·p interpolation between the k-points, spin-polarised): 2.3 min on 16 vCPUs (Intel Xeon).", "r²SCAN+U+rVV10 single point with independent-particle optics (14 atoms, 90 k-points, 1 k-point for the optics, 44 empty bands, spin-polarised): 2.3 min on 16 vCPUs (Intel Xeon).", "Together these used 1.9 vCPU-hours."]}}